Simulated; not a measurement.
{"film": "amorphous In–Zn oxide (In:Zn = 2:1)", "defect": "an added water molecule", "method": "Plane-wave PAW DFT in our DFT code, at the one k-point (¼, ¼, ¼) and at the film's own fixed lattice. r²SCAN found the structures, with the middle of a smooth cutoff at 330 eV in the searches and then at 540 eV. HSE06, DD-PBE0 and HISS are single points at those structures, at 510 eV. DD-PBE0 has 1/ε∞ = 0.246 of exact exchange, by the film's calculated ε∞, and HISS is a double range-separated hybrid. An even number of electrons was relaxed without spin, and then tested for a lower magnetic state in r²SCAN, but not in the hybrids. \"HSE06, relaxed\" is no single point, but has each structure converged again in HSE06. At each charge DFT relaxed starting structures about the site. Where a first round of those gave a form of the wanted sort, with an even number of electrons, a learned potential proposed more. The lowest form of that sort was taken, which needn't be the lowest in the cell. Where hops were searched, it then settled, step by step, into any lower minimum that it reaches with its charge kept, either over less than 0.2 eV or, if that minimum is no hop away, by a way no higher than its lowest hop. The film wasn't annealed about it. Only the neutral molecule was searched, whole or split into two hydroxyls. For those, each H in turn was also tried on every O within 6 Å of the chosen one, so they needn't be neighbours. The first starts lay within about 3.5 Å of the chosen O, and were followed wherever they relaxed to. No dispersion correction was added, which would lower a molecule's energy in the film. Its turning and rattling are treated as harmonic vibrations, which is crude in a wide void. A formation energy counts from the free molecule at rest. A site that has no such form, as one that traps nothing, has no value. Two sites that lead to one form count once. Each quantity is over the sites that have it in all the methods shown, if there are at least four, and a method that lacks over a fifth of its sites isn't shown. Any groups are by the metals about the defect's anion, or for a level or a filling about the O that was taken out.", "film's_making": "The film is modelled by 8 cubic, periodic and stoichiometric cells of 168 atoms, with no surface and no hydrogen of their own. A learned potential cooled each from a melt, at 30 K/ps from 1,900 to 700 K, at no pressure. Most compositions were cooled more slowly, but those like this one then tend to crystallise. r²SCAN relaxed the cells to zero pressure, though a cube keeps a shear stress of about 1 GPa, and aged them: it put a vacancy (neutral, and +2) or a proton at each O, or a hydride beside each metal atom, relaxed, undid that and relaxed again, and kept any form that was over 0.04 eV lower with no O–O or metal–metal bond. A wider search can still find lower ones. A sputtered or ALD film isn't made so, and its structure may differ.", "known_errors": {"levels": "At 30 sites of ten such defects in three compositions, r²SCAN's search was repeated with up to twice the starts and other random shakes. Of their 55 forms, 51 kept their energy within 0.05 eV. The other four differed by 0.3 to 0.5 eV (20 to 35% of r²SCAN's mean gap), two each way, so a search can miss a lower form. In cells four times as large, relaxed again in r²SCAN at the lower cutoff and with no new search, 55 formation energies moved by 0.13 eV, and 39 levels by 0.12 (root mean squares; both about 9% of that gap). Those of charged added O, of two holes and of two trapped electrons moved by up to 0.5. At the same structures, 16 r²SCAN levels differed in VASP by 0.04 eV, and 47 formation energies by 0.08 (root mean squares; 3 and 6% of that gap)."}, "lab_check": {"levels": "No energy or level of this defect in an amorphous film was compared with a measurement, so those and their trends with composition are unchecked. In crystals, the enthalpies of making Zn(OH)₂, GaOOH and In(OH)₃ from their metals' oxides and water vapour were compared with measured ones, at 298 K and with r²SCAN's harmonic modes. HSE06's were 20% off (0.14 eV for each H₂O; a root mean square), within our bar of 0.2 eV, DD-PBE0's 19%, HISS's 18% and r²SCAN's 6%. HSE06's changes between metals were off by 97% of the measured changes (0.2 eV), which misses our bar of 50%, mostly as it binds GaOOH's water too weakly. The other hybrids' were about as far off, and r²SCAN's by 25%."}, "density_g/cm³": 6.48, "sites": "8 in 8 cells, each an O that was chosen beside its cell's widest void", "of_which_are_in_a_lower_form_of_their_cell,_to_which_the_defect_led,_and_needn't_be_typical": 1, "mean_gap_eV": {"r²SCAN": 0.86, "HSE06": 1.9, "DD-PBE0": 2.55, "HISS": 2.79, "HSE06, relaxed": 1.99}, "the formation energy at charge 0, as two hydroxyls, in eV": {"sites": 8, "mean": {"r²SCAN": -1.42, "HSE06": -1.15, "DD-PBE0": -1.16, "HSE06, relaxed": -1.13}, "standard_deviation": {"r²SCAN": 0.51, "HSE06": 0.53, "DD-PBE0": 0.52, "HISS": 0.55, "HSE06, relaxed": 0.52}, "least": {"r²SCAN": -2.34, "HSE06": -2.12, "DD-PBE0": -2.13, "HISS": -2.43, "HSE06, relaxed": -2.12}, "most": {"r²SCAN": -0.81, "HSE06": -0.48, "DD-PBE0": -0.5, "HISS": -0.64, "HSE06, relaxed": -0.49}}, "the formation energy at charge 0, as a whole molecule, in eV": {"sites": 8, "mean": {"r²SCAN": -0.81, "HSE06": -0.51, "DD-PBE0": -0.53, "HISS": -0.66, "HSE06, relaxed": -0.5}, "standard_deviation": {"r²SCAN": 0.3, "HSE06": 0.31, "DD-PBE0": 0.31, "HISS": 0.34, "HSE06, relaxed": 0.31}, "least": {"r²SCAN": -1.24, "HSE06": -0.9, "DD-PBE0": -0.92, "HISS": -1.01, "HSE06, relaxed": -0.94}, "most": {"HSE06": -0.04, "DD-PBE0": -0.06, "HISS": -0.09, "HSE06, relaxed": -0.05}}, "the energy of the lowest two hydroxyls over the lowest whole molecule's, in eV": {"sites": 8, "mean": {"r²SCAN": -0.61, "HSE06": -0.63, "DD-PBE0": -0.64, "HISS": -0.72, "HSE06, relaxed": -0.63}, "standard_deviation": {"HSE06, relaxed": 0.4}, "most": {"r²SCAN": -0.24, "HSE06": -0.22, "DD-PBE0": -0.22, "HISS": -0.26, "HSE06, relaxed": -0.21}}}